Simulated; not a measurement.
{"formula": "RbNaTe", "space_group": "P4/nmm", "property": "band gap", "method": {"name": "HSE06, without phonons or spin–orbit coupling, but for the values that name the coupling", "program": "dft", "known_error": "In our tests on 150 semiconductors to which it gave 1 to 4 eV, HSE06 missed the measured gap by 0.3 eV on average, and was up to about 1 eV too narrow in ionic ones."}, "notes": ["The change that spin–orbit coupling makes to the gap is from HSE06 made self-consistent with it.", "In our tests on 16 gaps under 4 eV, HSE06 with the coupling was 0.2 eV narrower than measured on average, and it can be 1 eV narrower in an ionic crystal."], "values": {"band_gap_eV": 2.82, "gap_type": "indirect, but nearly direct", "valence_top_at": "Z", "conduction_bottom_at": "Γ", "least_direct_gap_eV": 2.85, "least_direct_gap_at": "Γ", "band_gap_with_spin_orbit_eV": 2.56, "gap_type_with_spin_orbit": "indirect", "least_direct_gap_with_spin_orbit_eV": 2.6}, "structure": {"origin_choice": 2, "cell": {"a": 5.141, "c": 8.31}, "sites": [["Rb", "2c", 0.25, 0.25, 0.3447], ["Na", "2a", 0.75, 0.25, 0], ["Te", "2c", 0.25, 0.25, 0.7862]], "relaxed_in": "r²SCAN+rVV10", "starting_structure": "a calculated one, made by putting other elements into a structure from the Materials Project or the Crystallography Open Database and relaxing it with the learned potential PET-OMat"}, "ground_state": {"method": "r²SCAN+rVV10", "program": "dft", "energy_above_hull_meV_per_atom": 0, "band_gap_eV": 2.53, "band_gap_with_spin_orbit_eV": 2.3, "magnetic_order": "none"}, "run_times": {"this_property": ["HSE06 single point with band energies, 2 runs (6 atoms): 6 s (18 k-points, bands at 1 k-point) and 13 s (75 k-points, bands at 3 k-points) on 16 vCPUs.", "HSE06+SOC single point with band energies (6 atoms, 18 k-points, bands at 1 k-point): 20 s on 16 vCPUs (AMD EPYC).", "Together these used 10 vCPU-minutes."]}}